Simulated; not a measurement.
{"subject": "Segregation of Ni in place of Ti to the coincidence interface of C54 TiSi2(001) with Si-terminated 3C-SiC(111)", "series": ["Guests in place of Ti at the coincidence interface of C54 TiSi2(001) with Si-terminated 3C-SiC(111), in which the guest changes", "Ni in place of Ti at the interfaces of TiSi2 (C54), in which the other material or the faces that meet changes"], "method": "Plane-wave PAW r²SCAN, at a cutoff of 480 eV, with no spin–orbit coupling, zero-point energy or entropy. The periodic cell has 119 sites and one guest for every 0.59 nm² of the interface, 8.2 Å from its images. Its size is fixed, and its second interface, whose atoms are held, is 14.9 Å away across the TiSi2. The learned potential PET-MAD proposed forms at the interface from 38 starts. r²SCAN relaxed 6 of those forms, mostly the likeliest to be lowest. The perfect crystal, in a cell of 96 sites, was searched likewise. Throughout, the perfect crystal included, the guest replaces one Ti atom. It may prefer another sort of site, which isn't compared here. A guest beside a vacancy wasn't tried, and a large one may lie lower there. Nor was it tried on the sites of the SiC or inside that, where it may lie lower. Relaxations ran to 0.015 eV/Å, looser than the program's default, on 6 k-points with a Gaussian smearing of 0.25 eV. Each energy is a single point on 39 k-points, at a smearing of 0.15 eV, with a search for lower electronic states, extrapolated to no smearing. In those the program solves a few k-points and interpolates to the rest, which isn't its default, and the search's trials take a coarser mesh. The other cells' meshes are about as dense. The other methods are such single points on r²SCAN's lowest structures, scaled to their own volume of TiSi2: PBEsol (390 eV, lengths × 0.996) and RPBE (390 eV, lengths × 1.0114). Neighbours are an element's atoms up to 1.25 times as far as its nearest. A segregation energy is a form's energy less that of the guest's lowest form in the perfect crystal, so a negative one means that the interface binds it. Whether the guest would dissolve or precipitate isn't tested.", "known_errors": "In our tests on 6 cases at interfaces, twice the area moved the lowest segregation energy by 0.04 eV on average (8% of the mean size, and at most 0.11 eV), and the change in the work of separation by 0.07 eV on average (8% of the mean size, and at most 0.18 eV). Harder searches on other potentials found a form over 0.05 eV lower, in the bulk or at the interface, in none of 20 random cases, and on the faces in 4 of 20. None of those tests had a compound wire or SiO2. ", "lab_check": "Too few measurements could be compared to pass or fail our segregation energies at interfaces. Against the only one, a loosely measured enthalpy at Al's interface with Al₂O₃, r²SCAN bound the guest too weakly, by 57% of the measured size.", "clean_interface": {"method": "r²SCAN", "surface_cells_of_wire_and_partner": [3, 7], "angle_between_their_shortest_lattice_vectors_deg": 10.7, "wire_strain_percent": 0, "partner_principal_strains_percent": [1.6, 1.0], "wire_thickness_A": 14.9, "partner_thickness_A": 10.3, "wire_atoms_in_a_full_layer": 9, "wire_atoms_added_at_the_interface": 0, "wires_outer_layers": [{"atoms": 9, "spacing_from_the_partners_first_layer_A": 2.26}], "pairs_across_the_interface": {"Si-C": {"shortest_A": 3.11}, "Si-Si": {"shortest_A": 2.36, "within_2.66_A": {"pairs_per_nm2": 10.2, "mean_A": 2.51}}, "Ti-C": {"shortest_A": 2.49, "within_2.83_A": {"pairs_per_nm2": 3.4, "mean_A": 2.57}}, "Ti-Si": {"shortest_A": 2.61, "within_3.25_A": {"pairs_per_nm2": 15.3, "mean_A": 2.81}}}, "work_of_separation_J_m2": 2.83, "parted_face": "The faces keep the interface's own arrangement or number of atoms, so they aren't both perfect.", "work_of_adhesion_against_a_perfect_face_J_m2": 2.8, "work_of_parting_one_layer_within_the_wire_J_m2": 2.85, "found_by": "learned potentials' searches over translations and the number of the wire's formula units, with the lowest forms relaxed in r²SCAN. The orientation and termination were chosen, and the interface was kept sharp.", "antisites": "The clean interface already has Ti on a site of the crystal's Si (0.8 Å from the plane) and Si on a site of the crystal's Ti (1.4 Å from the plane). Sites here are named by their atoms in the clean cell. So a guest or vacancy in such an atom's place is really on the other sublattice, and its binding includes that antisite's removal, while the other element in its place restores the crystal's order."}, "in_the_perfect_crystal": [{"form": "in place of Ti", "r²SCAN": {"site_without_the_guest": {"neighbours": "10 Si at a mean 2.67 Å and 4 Ti at a mean 3.19 Å", "Voronoi_volume_A3": 14.0}, "guest_to_neighbours_A": {"Si": [2.49, 2.49, 2.49, 2.5, 2.78, 2.79, 2.79, 2.81, 2.84, 2.86], "Ti": [3.2, 3.2, 3.22, 3.22]}, "guest_Voronoi_volume_A3": 14.1, "largest_move_of_the_host_A": 0.08, "guest_Bader_charge_e": -0.16}}], "at_the_interface": [{"form": "in place of Ti, 1.2 Å from the plane", "such_places_per_nm2": 1.7, "r²SCAN": {"site_without_the_guest": {"neighbours": "9 Si at a mean 2.66 Å, 3 Ti at a mean 3.15 Å and 3 C at a mean 3.53 Å", "Voronoi_volume_A3": 14.4}, "guest_off_that_site_A": 0.38, "guest_to_neighbours_A": {"Si": [2.27, 2.33, 2.36, 2.51, 2.61, 2.65, 2.81], "Ti": [2.94, 2.94, 2.99]}, "guest_Voronoi_volume_A3": 13.5, "largest_move_of_the_host_A": 0.24, "guest_Bader_charge_e": -0.48, "segregation_energy_eV": -1.7}}, {"form": "in place of Ti, 1.7 Å from the plane", "such_places_per_nm2": 1.7, "r²SCAN": {"site_without_the_guest": {"neighbours": "10 Si at a mean 2.69 Å, 1 C at a mean 2.65 Å and 3 Ti at a mean 3.31 Å", "Voronoi_volume_A3": 14.4}, "guest_off_that_site_A": 0.75, "guest_to_neighbours_A": {"Si": [2.23, 2.25, 2.38, 2.46, 2.5, 2.59], "Ti": [2.85, 2.99, 3.25]}, "guest_Voronoi_volume_A3": 13.5, "largest_move_of_the_host_A": 0.35, "guest_Bader_charge_e": -0.54, "segregation_energy_eV": -1.25}}, {"form": "in place of Ti, 1.4 Å from the plane", "such_places_per_nm2": 1.7, "r²SCAN": {"site_without_the_guest": {"neighbours": "1 C at a mean 2.49 Å, 9 Si at a mean 2.70 Å and 3 Ti at a mean 3.08 Å", "Voronoi_volume_A3": 14.5}, "guest_off_that_site_A": 1.11, "guest_to_neighbours_A": {"Si": [2.12, 2.33, 2.34, 2.38, 2.38, 2.59], "Ti": [2.6, 2.71]}, "guest_Voronoi_volume_A3": 12.5, "largest_move_of_the_host_A": 0.76, "guest_Bader_charge_e": -0.86, "segregation_energy_eV": -1.21}}, {"form": "in place of Ti, 3.4 Å from the plane", "such_places_per_nm2": 1.7, "r²SCAN": {"site_without_the_guest": {"neighbours": "9 Si at a mean 2.66 Å and 4 Ti at a mean 3.15 Å", "Voronoi_volume_A3": 14.3}, "guest_to_neighbours_A": {"Si": [2.32, 2.36, 2.39, 2.64, 2.65, 2.66, 2.82], "Ti": [3.0, 3.02, 3.07, 3.57]}, "guest_Voronoi_volume_A3": 13.7, "largest_move_of_the_host_A": 0.22, "guest_Bader_charge_e": -0.35, "segregation_energy_eV": -1.05}}, {"form": "in place of Ti, 3.3 Å from the plane (the tightest site)", "such_places_per_nm2": 1.7, "r²SCAN": {"site_without_the_guest": {"neighbours": "10 Si at a mean 2.66 Å and 4 Ti at a mean 3.19 Å", "Voronoi_volume_A3": 13.9}, "guest_off_that_site_A": 0.45, "guest_to_neighbours_A": {"Si": [2.3, 2.33, 2.47, 2.47, 2.57, 2.69, 2.76, 2.84], "Ti": [2.85, 3.04, 3.2]}, "guest_Voronoi_volume_A3": 13.3, "largest_move_of_the_host_A": 0.27, "guest_Bader_charge_e": -0.37, "segregation_energy_eV": -0.44}}, {"form": "in place of Ti, 3.2 Å from the plane (the roomiest site)", "such_places_per_nm2": 1.7, "r²SCAN": {"site_without_the_guest": {"neighbours": "11 Si at a mean 2.72 Å and 3 Ti at a mean 3.22 Å", "Voronoi_volume_A3": 14.5}, "guest_off_that_site_A": 0.39, "guest_to_neighbours_A": {"Si": [2.33, 2.42, 2.53, 2.57, 2.63, 2.75, 2.82, 2.83], "Ti": [2.95, 3.14, 3.21]}, "guest_Voronoi_volume_A3": 14.1, "largest_move_of_the_host_A": 0.5, "guest_Bader_charge_e": -0.2, "segregation_energy_eV": 0.33}}], "lowest_form": {"segregation_energy_eV": {"r²SCAN": -1.7, "PBEsol": -1.51, "RPBE": -1.46}, "agreement": "The methods agree on the sign. In r²SCAN, PBEsol and RPBE the interface binds the guest. They span 0.24 eV, or 14% of the largest."}, "cohesion": {"method": "The cell is parted between its two materials by 13 Å of vacuum, with a dipole correction, and relaxed. The change in the work of separation is the guest's energy on the faces less that in its lowest form at the interface (Rice and Wang's measure), so a positive one strengthens it and a negative one embrittles it. This is ideal brittle parting, with no plasticity, and it matters only as far as the guest gathers there. r²SCAN relaxed 3 of the potential's forms on the faces. The two materials stay joined at the cell's second interface.", "lab_check": "This sort missed its lab check, of the sign of a guest's effect on adhesion. With the guest in the lowest form that counted on either face, r²SCAN (in some cases r²SCAN+rVV10) had the right sign in 12 of 13 cases where it lowers a measured adhesion, and in 6 of 11 where it raises one (3 of 11 before we found values on oxides' faces unsound, and stopped counting them). With the guest kept on the wire's face those were 9 of 13 and 9 of 11. Most of the measurements are loose, and a bare face can be far more reactive than a real one.", "doubts": ["Some of these results are doubtful; see the notes after them."], "with_the_guest_on_the_face_of_the_wire": {"form": "in place of Ti, 0.9 Å beneath the outermost plane of the face of TiSi2, though open to the vacuum", "r²SCAN": {"site_without_the_guest": {"neighbours": "6 Si at a mean 2.62 Å and 3 Ti at a mean 3.02 Å"}, "guest_off_that_site_A": 0.79, "guest_to_neighbours_A": {"Si": [2.2, 2.23, 2.26, 2.34, 2.4], "Ti": [2.64, 2.67, 3.04]}, "largest_move_of_the_host_A": 0.46, "guest_Bader_charge_e": -0.83, "change_in_work_function_eV": 0.2, "segregation_energy_eV": -2.16}, "change_in_work_of_separation_eV_per_guest": {"r²SCAN": -0.46, "PBEsol": -0.37, "RPBE": -0.4}, "at_this_coverage": {"r²SCAN": {"J_m2": -0.12, "percent_of_the_clean_work": -4.4}}, "agreement": "The methods agree on the sign. In r²SCAN, PBEsol and RPBE it lowers the work of this parting, which may not be the easiest. They span 0.09 eV, or 20% of the largest."}, "with_the_guest_on_the_face_of_the_other_material": "No form there counted, so there's no value, though that parting may be the easier one.", "notes_on_the_results": {"doubts": ["In r²SCAN, PBEsol and RPBE, on the faces, the cell without the guest is magnetic, and the guest can change its moments."]}}, "structure": {"about": "The lowest form at the interface, relaxed in r²SCAN, in Å, from the guest outwards. The interface is normal to z.", "cell": [[7.115, 4.132, 0.0], [-7.158, 4.132, 0.0], [-0.29, -1.287, 25.18]], "atoms": "Ni 0.00 0.00 0.00; Si -0.02 1.43 -1.76; Si -0.09 -1.51 -1.78; Si -1.78 1.52 0.27; Si -1.99 -1.47 0.39; Si 2.11 -1.49 0.34; Si 2.37 1.09 0.45; Si 0.19 1.13 2.57; Ti 2.34 -0.07 -1.78; Ti 0.55 2.81 0.66; Ti -2.45 -0.07 -1.71; Si -0.18 -3.04 0.32; Si 1.29 -1.71 2.61; Si -1.86 -1.13 2.68; C 1.56 0.04 3.30; C -1.50 0.63 3.27; Si 2.18 2.65 -1.68; C -0.43 -2.28 3.25; Si -2.52 2.67 -1.73; Si 1.05 0.60 -3.91; Si -1.21 -0.71 -3.90; Si -2.82 1.81 2.54; Si 3.21 0.70 2.67; C 0.54 2.98 3.15; Si -4.42 0.10 0.06; Ti -0.07 4.08 -1.85; Ti -1.26 2.02 -3.90; Ti 1.13 -2.12 -3.96; Ti 4.63 -0.17 0.53; C -3.54 -1.71 3.31; Si 4.77 1.28 -1.73; Si -4.74 1.45 -1.91; Si 1.16 3.41 -3.94; Si 3.54 -0.73 -3.94; Si 1.55 0.06 5.16; Si -1.50 0.66 5.14; Si -3.64 0.59 -3.94; Si -4.85 -0.54 2.60; Ti 3.49 2.00 -3.84; C 4.63 -0.51 3.14; Si -0.45 -2.29 5.14; C -4.52 1.23 3.22; C -0.15 -0.52 5.77; Si 0.53 3.00 5.09; Si -1.27 0.61 -6.05; Si 1.20 -0.71 -6.07; C -1.17 2.44 5.72; C 1.88 1.84 5.76; Ti 1.14 1.99 -6.06; Si -3.53 -1.70 5.17; Ti -1.22 -2.12 -6.05; C 2.93 -1.11 5.73; C -3.19 0.07 5.77; C 0.90 -3.49 5.72; C -2.16 -2.89 5.74; Si 6.38 0.11 2.59; Si 4.63 -0.52 5.09; Si -4.54 1.24 5.12; Si 3.48 0.62 -6.03; Si -1.23 3.40 -6.05; Si -3.56 -0.75 -6.04; Si 5.85 0.62 -3.94; Ti -3.63 2.00 -6.07; Si -0.15 -0.51 7.66; Si 1.87 1.86 7.64; Si -1.18 2.44 7.63; Ti -0.04 -0.11 -8.19; Si 2.92 -1.11 7.63; Si -3.20 0.08 7.66; C 0.19 1.27 8.25; Si 0.89 -3.48 7.63; Si -2.16 -2.88 7.64; C 1.21 -1.70 8.24; C -1.85 -1.12 8.28; Si -6.02 0.60 -6.06; Si -0.08 2.69 -8.17; Si -2.41 1.29 -8.17; Si 0.03 -2.83 -8.18; Si 2.37 1.30 -8.23; Si -2.47 -1.47 -8.18; Si 2.30 -1.47 -8.24; C 3.25 0.67 8.25; C -2.88 1.87 8.25; C -0.80 -4.06 8.28; Ti 4.70 -0.05 -8.17; Ti -4.80 -0.08 -8.17; C -4.90 -0.51 8.26; Si 0.16 1.26 10.16; Si 0.01 1.34 -10.21; Si 1.22 -1.68 10.13; Si -1.85 -1.08 10.19; Si -0.04 -1.58 -10.36; Ti -2.33 -0.11 -10.36; Si 3.24 0.69 10.11; Si -2.86 1.85 10.16; Ti 2.34 -0.09 -10.48; C -1.52 0.69 10.68; Si -2.49 2.63 -10.21; C 1.55 0.06 10.75; Si 2.29 2.66 -10.30; Si -0.81 -4.06 10.19; C -0.48 -2.31 10.83; Ti -0.13 4.06 -10.36; C 0.55 3.03 10.82; Si -4.90 -0.50 10.15; C 2.56 -2.82 10.75; Si -4.75 1.31 -10.33; Si 4.76 1.38 -10.35; C -3.57 -1.67 10.83; C 4.61 -0.47 10.83; Si -0.60 -0.50 -12.44; Ti -1.23 1.97 -12.32; Si 1.20 1.11 -12.56; Si -3.54 0.42 -12.46; Si 1.12 3.51 -12.46; Si 3.50 -1.29 -12.53; Ti 0.94 -3.53 12.56; Ti 3.48 2.03 -12.52; Si 5.35 0.31 -12.46"}, "run_times": ["relaxations with the learned potential PET-MAD, which propose the guest's sites, 3 runs (96 to 119 atoms): 66 to 201 s each on 16 vCPUs (AMD EPYC).", "r²SCAN relaxation, 22 runs (96 to 119 atoms): 104 to 825 s each on 8 vCPUs (AMD EPYC, Intel Xeon).", "r²SCAN single point, with a search for lower electronic states, in the DFT code, 2 runs (96 to 119 atoms): 496 to 502 s each on 8 vCPUs (AMD EPYC).", "r²SCAN single point, with a search for lower electronic states, in the DFT code, 11 runs (96 to 119 atoms): 245 to 1,515 s each on 16 vCPUs (AMD EPYC, AMD EPYC 9755, Intel Xeon).", "PBEsol stresses of the perfect crystal, for its lattice, in the DFT code (6 atoms): 76 s on 16 vCPUs (AMD EPYC).", "PBEsol single point, with a search for lower electronic states, in the DFT code, 4 runs (96 to 119 atoms): 177 to 391 s each on 8 vCPUs (AMD EPYC, Intel Xeon).", "RPBE stresses of the perfect crystal, for its lattice, in the DFT code (6 atoms): 59 s on 16 vCPUs (AMD EPYC).", "RPBE single point, with a search for lower electronic states, in the DFT code, 4 runs (96 to 119 atoms): 155 to 319 s each on 8 vCPUs (AMD EPYC).", "r²SCAN single point, with a search for lower electronic states, in the DFT code, 2 runs (119 atoms): 63 to 80 s each on one H100.", "PBEsol single point, with a search for lower electronic states, in the DFT code, 2 runs (119 atoms): 462 to 594 s each on 16 vCPUs (Intel Xeon).", "PBEsol single point, with a search for lower electronic states, in the DFT code (119 atoms): 42 s on one H100.", "RPBE single point, with a search for lower electronic states, in the DFT code, 2 runs (119 atoms): 529 to 638 s each on 16 vCPUs (Intel Xeon).", "RPBE single point, with a search for lower electronic states, in the DFT code (119 atoms): 36 s on one H100."]}